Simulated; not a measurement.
{"formula": "In7IrTaO8", "space_group": "F-43m", "property": "relaxed structure and formation energy", "method": {"name": "r²SCAN", "program": "dft", "known_error": "On oxides and halides in our tests, it missed measured formation enthalpies by 0.07 eV per atom and volumes by 1% on average. Its competing phases and elements may have used any of our builds. Put on one zero, their energies agreed within 0.13 meV per atom in nine of ten, but about one magnetic run in fifty ended in another state."}, "notes": ["A learned potential took the relaxation's first steps, and DFT finished it. No distortion of lower symmetry was looked for, except any that an order of spins or orbitals brings, so the crystal may be unstable against one.", "The values with spin–orbit coupling rest on a further run, with no atom moved and the spins started along c. All the others leave it out.", "In our tests the cohesive energies of 22 transition metals missed by 0.4 eV per atom on average, and a compound carries its elements' errors in proportion.", "A label such as In1 counts that element's sites, in the structure's order.", "Our list of phases has no other structure of this formula, so none was compared.", "Its gap is called direct or indirect in the zone of the magnetic cell, which is twice as large as the crystal's primitive cell and folds its bands.", "The gap of an oxide of Zn, Cd, In or tetravalent Sn in r²SCAN is often half the real one.", "r²SCAN can choose the wrong magnetic order, or give one to a crystal that really has none."], "values": {"formation_energy_eV_per_atom": -1.662, "energy_above_hull_meV_per_atom": 57, "cohesive_energy_eV_per_atom": 4.87, "band_gap_eV": 0.05, "gap_is_direct": false, "least_direct_gap_eV": 0.47, "density_g_per_cm3": 7.81, "volume_Å3_per_atom": 16.32, "magnetic_order": "antiferromagnetic", "kind_of_order_is_decided_in_this_method": true, "net_moment_μB_per_formula_unit": 0.0, "formation_energy_with_spin_orbit_eV_per_atom": -1.657, "band_gap_with_spin_orbit_eV": 0.0, "dimensions_of_bonding": 3, "is_polar": false, "nearest_neighbours_Å": {"Ta–O": 1.85, "In–O": 2.21, "In–Ir": 2.61}, "neighbours": {"In1": "4 O at 2.31 Å [InO₄ tetrahedron]", "In2": "4 O (2 at 2.21 and 2 at 2.39 Å) and 1 Ir at 2.61 Å", "Ir": "6 In at 2.61 Å [octahedron]", "Ta": "4 O at 1.85 Å [TaO₄ tetrahedron]", "O1": "1 Ta at 1.85 Å and 3 In at 2.39 Å", "O2": "4 In (3 at 2.21 and 1 at 2.31 Å)"}, "shortest_distances_of_other_pairs_Å": {"In–In": 3.63, "In–Ta": 3.66}, "lowest_mixture_of_other_formulas": [{"formula": "In2O3", "space_group": "Ia-3", "share_of_atoms": 0.392, "formation_energy_eV_per_atom": -1.851, "structure_is_from": "the Materials Project"}, {"formula": "InTaO4", "space_group": "P2/c", "share_of_atoms": 0.353, "formation_energy_eV_per_atom": -2.632, "structure_is_from": "the Materials Project"}, {"formula": "IrIn3", "space_group": "Pnma", "share_of_atoms": 0.183, "formation_energy_eV_per_atom": -0.269, "structure_is_from": "the Materials Project"}, {"formula": "Ir2In9", "space_group": "P2_1/c", "share_of_atoms": 0.072, "formation_energy_eV_per_atom": -0.212, "structure_is_by_analogy": true}], "energy_above_that_mixture_meV_per_atom": 57}, "structure": {"cell": {"a": 10.354}, "sites": [["In", "4a", 0, 0, 0], ["In", "24g", 0.5022, 0.25, 0.25], ["Ir", "4c", 0.25, 0.25, 0.25], ["Ta", "4b", 0.5, 0.5, 0.5], ["O", "16e", 0.603, 0.603, 0.603], ["O", "16e", 0.8713, 0.8713, 0.8713]], "relaxed_in": "r²SCAN", "before_relaxation": {"source": "a calculated one from the Open Quantum Materials Database", "space_group": "F-43m", "cell": {"a": 10.374}, "sites": [["In", "4a", 0, 0, 0], ["In", "24g", 0.5013, 0.25, 0.25], ["Ir", "4c", 0.25, 0.25, 0.25], ["Ta", "4b", 0.5, 0.5, 0.5], ["O", "16e", 0.6036, 0.6036, 0.6036], ["O", "16e", 0.872, 0.872, 0.872]]}}, "notes_on_the_results": {"notes": ["The hull is built from a list of measured and predicted phases of these elements, in the same method. Most of those were relaxed by a learned potential and then loosely by DFT, which in a few left the potential's cell as it was. Unlike the crystal, the competing phases and elements weren't searched for opposed orders of spins that no one atom holds, which could lower some of them.", "The formation energy is relative to tetragonal In, fcc Ir, bcc Ta and O₂ molecules.", "Each spin is spread over several atoms or lies between them. The spin density's absolute value adds up to 0.88 μB per formula unit, and the moments within atomic spheres, without their signs, to 0.43. The state that counts as parallel spins has a net moment of 0.65 μB per formula unit.", "With spin–orbit coupling any gap is at most 0.04 eV."]}, "run_times": {"relaxation_and_ground_state": ["The learned potential PET-MAD, first guess at the structure, which DFT may not use (17 atoms): 17 s on 4 vCPUs (AMD EPYC).", "r²SCAN single point, 11 runs: from 10 s (17 atoms, 4×4×4 k-mesh, light settings) to 5.0 min (34 atoms, 256 k-points, spin-polarised) on 4 vCPUs, summing to 19 min.", "r²SCAN single point, 5 runs (spin-polarised): from 14 s (17 atoms, 7×7×7 k-mesh) to 6.2 min (34 atoms, 216 k-points) on 16 vCPUs, summing to 8.8 min.", "r²SCAN relaxation (17 atoms, 5×5×5 k-mesh, 6 steps): 11 s on 16 vCPUs (AMD EPYC).", "r²SCAN single point with band energies, 3 runs (34 atoms, spin-polarised): from 2.4 min (64 k-points, bands at 10 k-points) to 4.8 min (216 k-points, bands at 22 k-points) on 16 vCPUs (Intel Xeon), summing to 10 min.", "r²SCAN+SOC single point with band energies (34 atoms, 64 k-points, bands at 10 k-points): 14 min on 16 vCPUs (Intel Xeon).", "Together these used 10 vCPU-hours."]}}